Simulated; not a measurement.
{"formula": "Hf4VIn3", "space_group": "P4/mmm", "property": "plasma frequency and Fermi velocity", "method": {"name": "r²SCAN", "program": "The DFT code and BoltzTraP2 26.3.1", "known_error": "In our tests on 28 metals, its plasma frequencies missed the measured ones by 13% in the median and were mostly too high, most of all in the magnets Fe and FeSn, at 1.7 and 2.6 times the measured."}, "notes": ["BoltzTraP2 interpolated the bands from 1080 irreducible k-points. The sums over the Fermi surface are at 300 K, without spin–orbit coupling. The plasma frequency is Drude's, unscreened. All electrons are taken to have one mean free path λ, which isn't calculated. Correlations that make electrons heavier are left out.", "These are the figures of the magnetic order that is given, and can change much with that order.", "The remaining notes are on the crystal's structure and ground state.", "r²SCAN can give a metal moments that are too large, or that the real one lacks, and can choose the wrong order."], "caution": "The crystal's structure or ground state is in some doubt; see the notes after the results.", "structure": {"cell": {"a": 3.141, "c": 16.873}, "sites": [["Hf", "2g", 0, 0, 0.1062], ["Hf", "2g", 0, 0, 0.3695], ["V", "1c", 0.5, 0.5, 0], ["In", "1d", 0.5, 0.5, 0.5], ["In", "2h", 0.5, 0.5, 0.2415]], "relaxed_in": "r²SCAN", "starting_structure": "a calculated one from the Alexandria database"}, "values": {"plasma_frequency_eV": 3.13, "rms_fermi_velocity_1e5_m_per_s": 3.15, "resistivity_times_mean_free_path_1e-16_ohm_m2": 17.9, "lowest_plasma_frequency_eV": 2.11, "highest_plasma_frequency_eV": 3.52, "resistivity_times_mean_free_path_along_best_axis_1e-16_ohm_m2": 14.3, "resistivity_times_mean_free_path_along_worst_axis_1e-16_ohm_m2": 36.8}, "ground_state": {"method": "r²SCAN", "program": "dft", "energy_above_hull_meV_per_atom": 39, "magnetic_order": "antiferromagnetic"}, "notes_on_the_results": {"notes": ["The plasma frequency is 3.52 eV in the ab plane and 2.11 along c, with a root mean square of 3.13. On their own k-mesh, these sums have 0.78 states per eV and atom at the Fermi level.", "The resistivity times λ is 14.3 × 10⁻¹⁶ Ω m² in the ab plane and 36.8 along c, with a harmonic mean of 17.9.", "The remaining notes are on the crystal's structure and ground state.", "Against the structure on which the magnetic orders were first compared, the lowest one's relaxation strains the crystal by up to 3.5% and shifts atoms by up to 0.07 Å."]}, "run_times": {"this_property": ["r²SCAN single point with band energies, 10 runs (16 atoms, 256 k-points, spin-polarised): from 38 s (bands at 40 k-points) to 2.6 min (bands at 320 k-points) on 16 vCPUs (AMD EPYC), summing to 17 min.", "BoltzTraP2, band interpolation and Boltzmann transport, 5 runs (16 atoms): from 4 s (20 bands, 40 irreducible k-points) to 15 s (22 bands, 1,080 irreducible k-points) on 4 vCPUs (AMD EPYC), summing to 39 s.", "Together these used 4.7 vCPU-hours."]}}